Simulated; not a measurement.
{"formula": "CaInUCl6", "space_group": "P-31c", "property": "band gap", "method": {"name": "HSE06, without phonons or spin–orbit coupling", "program": "dft", "known_error": "We have no test on such magnets, and in our tests on four magnetic dioxides of actinides HSE06 missed the measured gap by 0.3 eV on average."}, "notes": ["Spin–orbit coupling, which is left out, splits the 5f bands of uranium, and may change this gap markedly.", "The remaining notes are on the crystal's structure and ground state.", "The ground state's moments on uranium are the spins alone, without the orbital moments that spin–orbit coupling brings. The real moments on uranium, and their order, may be quite different, or they may vanish.", "r²SCAN+U can choose the wrong magnetic order, or give one to a crystal that really has none."], "caution": "The crystal's structure or ground state is in some doubt; see the notes after the results.", "values": {"band_gap_eV": 3.06, "gap_type": "direct", "valence_top_at": "M", "conduction_bottom_at": "M", "least_direct_gap_eV": 3.06, "band_gap_with_spin_orbit_eV": null, "sizes_of_the_largest_moments_within_atomic_spheres_μB": {"U": 2.72}}, "structure": {"cell": {"a": 7.248, "c": 13.23}, "sites": [["Ca", "2c", "1/3", "2/3", 0.25], ["In", "2b", 0, 0, 0], ["U", "2d", "2/3", "1/3", 0.25], ["Cl", "12i", 0.0037, 0.3706, 0.1344]], "relaxed_in": "r²SCAN+U (U = 1 eV on uranium)", "starting_structure": "a calculated one from the Alexandria database"}, "ground_state": {"method": "r²SCAN+U", "program": "dft", "energy_above_hull_meV_per_atom": 45, "band_gap_eV": 2.39, "band_gap_with_spin_orbit_eV": 2.12, "magnetic_order": "ferromagnetic", "kind_of_order_is_decided_in_this_method": false}, "notes_on_the_results": {"notes": ["Both edges belong to the majority spin.", "The valence bands are as high at Γ, to within 0.01 eV.", "HSE06 with spin–orbit coupling isn't set up here for magnets. The change that the coupling makes in r²SCAN+U would leave a gap of 2.79 eV, but what it does to this partly filled shell there needn't hold in HSE06.", "The remaining notes are on the crystal's structure and ground state.", "The magnetic order is undecided, since the lowest states are too close to rank with confidence. The spins lie 7.2 Å or more apart and hardly couple, so they would be paramagnetic at all but the lowest temperatures.", "The gap depends on the order: in r²SCAN+U and on the same k-points, another state, with opposed spins and no net moment, has a gap that is 0.07 eV wider."]}, "run_times": {"this_property": ["HSE06 single point with band energies (18 atoms, 18 k-points, bands at 3 k-points, spin-polarised): 6.4 min on 16 vCPUs (Intel Xeon).", "HSE06 single point with band energies (18 atoms, 18 k-points, bands at 3 k-points, spin-polarised): 3.0 min on 32 vCPUs (Intel Xeon).", "PBEsol+U single point, 6 runs (18 atoms, 2×2×2 k-mesh, spin-polarised): 20 s to 7.8 min each on 4 vCPUs (Intel Xeon), summing to 28 min.", "PBEsol+U search for the lowest filling of the orbitals (18 atoms, 2×2×2 k-mesh, spin-polarised, light settings): 9.6 min on 4 vCPUs (Intel Xeon).", "Together these used 5.8 vCPU-hours."]}}